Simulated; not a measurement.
{"formula": "ZnAl2O4", "space_group": "Fd-3m", "property": "barrier to an ion's migration", "of": {"ion": "Zn", "charge": 2, "mechanism": "interstitial", "path": "the easiest"}, "method": {"name": "r²SCAN in a supercell, on paths from nudged elastic bands in the learned potential PET-MAD", "program": "The DFT code, with UPET 0.3.1 and ASE 3.30 for the paths", "known_error": "For insulators' own interstitials we have compared only four barriers with measurements, and plain r²SCAN was 0.2 to 0.4 eV too low for F in three fluorites, and 0.06 for Ag in AgBr."}, "notes": ["The barrier is the least energy, above the lowest form of one isolated interstitial, at which the hops that were found join into an endless path. The energy to make the interstitial, its binding to other defects, and zero-point motion are left out.", "The supercell has 56 atoms and repeats every 8.1 Å, with the crystal's lattice held. The interstitial is made by adding Zn²⁺, against a uniform background charge, so no polaron goes with it.", "The potential's own values, the hops' lengths and the size corrections come from structures that the learned potential PET-MAD relaxed and DFT didn't. The potential was trained on r²SCAN, and has no notion of charge.", "Each energy has its own size correction, for the strain between the defect and its periodic copies, which the potential finds in a cell of 224 atoms.", "Fixed settings of the search for hops, unless a run says otherwise: BFGS relaxes the defect's forms to 0.015 eV/Å or for 150 steps, whichever comes first. A band starts with 5 to 9 images between its ends, and has springs of 1 eV/Å² and the improved tangent. FIRE moves it to 0.3 eV/Å or for 25 steps, and then, with its top image climbing and looser limits for the others, to 0.04 eV/Å or for 80 steps. A band that passes a resting place is split there. A top image that hasn't settled is then moved on its own, by BFGS. A hop is given up if its ends relax to other places, if over 0.12 eV/Å is left on its top image, or if an atom jumps over 2.2 Å between images. In a larger cell BFGS relaxes each form and saddle to 0.01 eV/Å or for 110 steps, with a saddle kept from moving along its band. Any band still running 120 minutes into the search is stopped, and so is any relaxation at 180 minutes.", "Fixed settings of DFT's correction of a hop: it takes up to 10 quasi-Newton steps, which start from the potential's force constants and move no atom over 0.2 Å. They end once the next is predicted to change the energy by under 0.02 eV, or 0.06 after the last that is allowed, and that change is added. A saddle whose first forces reach 0.15 eV/Å (rms) is also tested by a step off it, if any step is left.", "The remaining notes are on the crystal's structure and ground state.", "The gap in r²SCAN is typically 20 to 30% too narrow, by our tests."], "caution": "Some of these results are doubtful; see the notes after them.", "values": {"barrier_eV": 0.31, "path_crosses_the_crystal": "in all three directions", "hops_calculated_in_DFT": [{"between": "two like forms of the interstitial", "atoms_move_by_Å": [1.32, 1.32, 0.89], "saddle_above_the_lowest_form_eV": 0.31}], "neighbours_of_the_ion_that_moves_farthest": {"at_the_limiting_saddle": "3 O at 1.79 to 1.95 Å and 1 Zn at 2.34 Å", "nearest_other_atom_there": "O at 2.65 Å", "nearest_O_there_had_they_not_moved": "1.66 to 1.98 Å", "nearest_O_when_it_is_on_its_lattice_site": "4 at 1.95 Å"}, "size_correction_in_the_barrier_eV": -0.01, "by_the_learned_potential_alone": {"barrier_eV": 0.42, "energies_along_the_limiting_hop_without_size_correction_eV": [0.0, 0.11, 0.33, 0.42, 0.34, 0.14, 0.01], "limiting_hop_bows_by_Å": 0.0}}, "structure": {"origin_choice": 2, "cell": {"a": 8.079}, "sites": [["Zn", "8a", 0.125, 0.125, 0.125], ["Al", "16d", 0.5, 0.5, 0.5], ["O", "32e", 0.2641, 0.2641, 0.2641]], "relaxed_in": "r²SCAN", "starting_structure": "a measured one from the Crystallography Open Database"}, "ground_state": {"method": "r²SCAN", "program": "dft", "energy_above_hull_meV_per_atom": 0, "magnetic_order": "none"}, "notes_on_the_results": {"notes": ["As the potential relaxes it, without DFT, the interstitial is a pair of Zn atoms 2.32 Å apart, in place of one on a site of Zn.", "On the potential's interstitial and saddle, r²SCAN found forces of 0.42 eV/Å (rms). Relaxing them in r²SCAN moved atoms by up to 0.17 Å. That took 2 steps for the interstitial and 2 steps for the saddle.", "In the supercell the potential has 0.42 eV for the saddle that limits its own easiest path, and on the same structures, with no atom moved, a second potential, PET-OMat, has 0.47 eV.", "The search follows a limited number of forms and hops, and can miss a lower path. Of 4 candidate hops, 2 were followed to a saddle."]}, "run_times": {"this_property": ["The learned potential PET-MAD, relaxations and nudged elastic bands for an interstitial's hops (57 atoms, at least 2 paths, minima and saddles relaxed again with 225 atoms): 96 s on 16 vCPUs (AMD EPYC).", "The learned potential PET-MAD, finite-difference Hessian to precondition DFT's steps, 2 runs (57 atoms): 31 to 32 s each on 4 vCPUs (Intel Xeon).", "r²SCAN single point, 7 runs (57 atoms, 1 k-point, charged cell): 5 to 7 s each on 4 vCPUs (AMD EPYC), summing to 42 s.", "Together these used 33 vCPU-minutes."]}}